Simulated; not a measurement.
{"formula": "VMnRu2", "space_group": "P4/mmm", "property": "magnetic moments under pressure", "method": {"name": "r²SCAN, from cells of slightly less and more volume with the shape and atoms relaxed, at 0 K", "program": "dft", "known_error": "In our tests of r²SCAN on three strongly magnetic metals, the net moment's fall with pressure was within 12% of the measured one in two of them, but three times too small in YFe₂, and in 29 crystals whose d ln m/d ln V was 1 or more, another meta-GGA found no magnetic order in half, and typically differed by a factor of two in the rest."}, "notes": ["The remaining notes are on the crystal's structure and ground state.", "r²SCAN can give a metal moments that are too large, or that the real one lacks, and can choose the wrong order."], "values": {"log_moment_slope_with_log_volume": 0.86, "hydrostatic_bulk_modulus_GPa": 239}, "structure": {"cell": {"a": 4.195, "c": 3.041}, "sites": [["V", "1a", 0, 0, 0], ["Mn", "1c", 0.5, 0.5, 0], ["Ru", "2e", 0, 0.5, 0.5]], "relaxed_in": "r²SCAN", "starting_structure": "a calculated one from the Open Quantum Materials Database"}, "ground_state": {"method": "r²SCAN", "program": "dft", "energy_above_hull_meV_per_atom": 8, "magnetic_order": "ferromagnetic"}, "notes_on_the_results": {"notes": ["With 2% less and more volume (steps of 0.02 in ln V), and the shape and atoms relaxed, in the same magnetic order, the pressure changes by +5.00 and −4.55 GPa, which is a bulk modulus of 239 GPa. Each 1% of volume changes a by 0.34% and c by 0.33%.", "The integral of the spin density's size, which is 1.11 μB per atom, changes by −1.60% when squeezed and by +1.83% when stretched, so d ln m/d ln V is 0.86. The net moment changes by −0.030 and +0.030 μB per formula unit.", "The remaining notes are on the crystal's structure and ground state.", "The crystal lies 8 meV per atom above another structure of this formula, one from the Materials Project in space group Fm-3m."]}, "run_times": {"this_property": ["r²SCAN relaxation in a fixed cell, 5 runs (4 atoms, 3,630 k-points, spin-polarised, 1 step): 12 to 15 s each on 16 vCPUs (AMD EPYC), summing to 67 s."]}}